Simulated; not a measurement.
{"formula": "PdSO3", "space_group": "P2_1/m", "property": "Seebeck coefficient against doping and temperature", "of": {"carriers": "electrons"}, "method": {"name": "Boltzmann equation at a constant relaxation time, on r²SCAN's bands with spin–orbit coupling and without rVV10", "program": "The DFT code and BoltzTraP2 26.3.1", "known_error": "In our only tests with gaps over 1 eV in r²SCAN, on three oxides and TiCoSb, whose gaps reach 2.2 eV, it fell short of all 14 measured coefficients, typically by a third."}, "notes": ["BoltzTraP2 interpolated the bands from 490 k-points that symmetry leaves distinct, and misses further points near the edges by about 1 meV.", "Each mass is that of one parabolic band with as many electrons and the same conductivity or Seebeck coefficient. Those are of the electrons alone, and count the undoped crystal's own among them.", "While one sign of carrier conducts, the coefficient depends on how the relaxation time changes with energy, and not on its length. The second set of values has scattering in proportion to the density of states, which in doped crystals missed measurements by more, nearly always falling short, and sometimes had the wrong sign.", "The highest power factor is sought among the dopings of 10¹⁷ to 10²¹ per cm³ that give the coefficient the carriers' own sign, and leave the Fermi level within 0.5 eV of the gap.", "Doping only moves the Fermi level in the static crystal's bands, which is crude at 10²¹ per cm³. Phonon drag and polarons are left out, and whether the crystal can be so doped or so heated isn't calculated."], "caution": "Some of these results are doubtful; see the notes after them.", "values": {"net_doping_per_cm3": [1e+18, 1e+19, 1e+20, 1e+21], "seebeck_coefficient_microvolt_per_K": {"300 K": [-532, -335, -146, -34], "600 K": [-604, -406, -211, -69], "900 K": [-594, -454, -259, -102]}, "seebeck_coefficient_with_scattering_by_density_of_states_microvolt_per_K": {"300 K": [-494, -299, -129, 7], "600 K": [-574, -377, -183, -10], "900 K": [-588, -412, -216, -36]}, "seebeck_coefficient_by_axis_microvolt_per_K": {"best conducting": {"300 K": [-531, -334, -145, -27], "600 K": [-601, -403, -207, -80], "900 K": [-592, -445, -250, -116]}, "second": {"300 K": [-533, -336, -147, -41], "600 K": [-608, -410, -216, -57], "900 K": [-608, -462, -269, -86]}, "third": {"300 K": [-464, -266, -76, -101], "600 K": [-578, -384, -215, -138], "900 K": [425, -458, -329, -166]}}, "conductivity_over_relaxation_time_1e18_per_ohm_m_s": {"300 K": [0.06, 0.6, 5.8, 45], "600 K": [0.056, 0.56, 5.5, 44], "900 K": [0.063, 0.52, 5.1, 42]}, "conductivity_over_relaxation_time_by_axis_1e18_per_ohm_m_s": {"best conducting": {"300 K": [0.099, 0.98, 9.6, 67], "600 K": [0.091, 0.91, 8.9, 66], "900 K": [0.1, 0.82, 8.0, 65]}, "second": {"300 K": [0.081, 0.81, 7.9, 67], "600 K": [0.077, 0.77, 7.6, 64], "900 K": [0.089, 0.73, 7.2, 60]}, "third": {"300 K": [0.00048, 0.0046, 0.029, 0.44], "600 K": [0.00028, 0.0028, 0.023, 0.42], "900 K": [0.0011, 0.0029, 0.028, 0.42]}}, "undoped_seebeck_coefficient_microvolt_per_K": {"600 K": -614, "900 K": -474}, "undoped_seebeck_coefficient_with_scattering_by_density_of_states_microvolt_per_K": {"600 K": -884, "900 K": -622}, "undoped_seebeck_coefficient_by_axis_microvolt_per_K": {"best conducting": {"600 K": -630, "900 K": -494}, "second": {"600 K": -698, "900 K": -510}, "third": {"600 K": 948, "900 K": 683}}, "undoped_conductivity_over_relaxation_time_1e18_per_ohm_m_s": {"600 K": 0.00051, "900 K": 0.029}, "undoped_conductivity_over_relaxation_time_by_axis_1e18_per_ohm_m_s": {"best conducting": {"600 K": 0.00082, "900 K": 0.045}, "second": {"600 K": 0.00067, "900 K": 0.04}, "third": {"600 K": 4.5e-05, "900 K": 0.002}}, "undoped_carriers_of_each_sign_per_cm3": {"600 K": 7400000000000000.0, "900 K": 4.7e+17}, "fermi_level_above_the_conduction_band_bottom_eV": {"300 K": [-0.1, -0.03, 0.04, 0.28], "600 K": [-0.24, -0.12, 0.01, 0.27], "900 K": [-0.4, -0.23, -0.04, 0.24]}, "conductivity_mass_in_electron_masses": {"300 K": [0.47, 0.47, 0.48, 0.63], "600 K": [0.5, 0.5, 0.51, 0.65], "900 K": [0.54, 0.54, 0.55, 0.68]}, "seebeck_mass_in_electron_masses": {"300 K": [1.3, 1.3, 1.3, 1.1], "600 K": [1.2, 1.2, 1.1, 1.2], "900 K": [1.1, 1.1, 1.1, 1.2]}, "highest_power_factor_over_relaxation_time_1e10_W_per_m_K2_s": {"300 K": 13, "600 K": 26, "900 K": 44}, "doping_at_that_power_factor_per_cm3": {"300 K": 8e+19, "600 K": 2e+20, "900 K": 5e+20}, "seebeck_coefficient_at_that_power_factor_microvolt_per_K": {"300 K": -161, "600 K": -162, "900 K": -143}, "gap_of_these_bands_eV": 1.07}, "structure": {"cell": {"a": 5, "b": 6.343, "c": 5.042, "beta": 119.34}, "sites": [["Pd", "2e", 0.157, 0.25, 0.3517], ["S", "2e", 1.0114, 0.25, 0.6906], ["O", "2e", 0.2816, 0.25, 1.001], ["O", "4f", 0.1983, 0.5679, 0.3555]], "relaxed_in": "r²SCAN+rVV10", "starting_structure": "a calculated one from the Alexandria database"}, "ground_state": {"method": "r²SCAN+rVV10", "program": "dft", "energy_above_hull_meV_per_atom": 53, "magnetic_order": "none"}, "notes_on_the_results": {"notes": ["The undoped crystal's own electrons and holes change the coefficient by 10 μV/K or more up to 10¹⁸ per cm³ at 900 K, and the second set's often at heavier doping and lower temperature too. Those values hang on the gap, and on giving electrons and holes the same relaxation time. r²SCAN usually makes a gap too narrow. HSE06 gives these bands a gap of 2.38 eV.", "The bands have a gap of 1.07 eV, against a gap of 1.07 eV without spin–orbit coupling.", "Within 0.3 eV of their bottom, the conduction bands have minima at the zone-boundary point k = (0, 0, 0.5) (one valley) and at the zone-boundary point k = (0, 0, 0.5) (one valley, 0.23 eV higher). Here k is in the reciprocal axes of the conventional cell. Valleys with a barrier of under 15 meV between them count as one.", "The undoped values hang on the gap, and the coefficient above all on the assumption that electrons and holes have the same relaxation time. At 600 K they hold only for a perfect crystal, since a real one's defects can outnumber so few carriers. At 600 K the coefficient can be tens of μV/K off, since the sums count no state over 18 kT from the Fermi level. At 300 K the gap is too wide for the sums to give them.", "The values without an axis are for grains of all orientations side by side. In so low a symmetry the axes are the conductivity's principal ones, which are found anew at each doping and temperature. It can conduct under 5% as well along the third as it does at best, so the coefficient there is of little use, and a few carriers of the other sign can set it.", "The remaining notes are on the crystal's structure and ground state.", "Learned potentials relaxed some other structures of this formula and put them higher, and DFT didn't calculate them, so one may still be lower.", "In our tests on compounds of Rh, Ir, Pd, Pt or Au with oxygen or a halogen, so narrow a gap in r²SCAN+rVV10 was typically 45 to 65% narrower than HSE06's, which may itself be too wide."]}, "run_times": {"this_property": ["r²SCAN single point, 2 runs (10 atoms): 9 s (60 k-points) and 13 s (288 k-points) on 4 vCPUs (AMD EPYC).", "r²SCAN single point with band energies, 3 runs (10 atoms, 60 k-points): from 7 s (bands at 10 k-points) to 13 s (bands at 121 k-points) on 4 vCPUs (AMD EPYC), summing to 30 s.", "r²SCAN+SOC single point with band energies, 3 runs (10 atoms, 60 k-points): from 12 s (bands at 93 k-points) to 45 s (bands at 206 k-points) on 16 vCPUs, summing to 93 s.", "BoltzTraP2, band interpolation and Boltzmann transport (10 atoms, 8 bands, 490 irreducible k-points): 8 s on 4 vCPUs (Intel Xeon).", "BoltzTraP2, band interpolation and search for valleys (10 atoms, 8 bands, 490 irreducible k-points): 5 s on 4 vCPUs (Intel Xeon).", "Together these used 29 vCPU-minutes."]}}